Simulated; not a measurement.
{"formula": "W2Fe3Pt4", "space_group": "C2/m", "property": "electric field gradients and quadrupole couplings", "method": {"name": "r²SCAN", "program": "dft", "known_error": "These runs use the DFT code's usual PAW data, as the ground state did."}, "notes": ["The gradients are for atoms at rest. Vzz is the tensor's principal value of largest size. A site's number counts its element's sites in the structure's order.", "Spin–orbit coupling is left out, which can move the gradients at and beside W and Pt. In our tests it moved some heavy elements' by next to nothing, and Bi's in Bi₂Se₃ by over half.", "The gradients are those of the magnetic state, whose order, uneven filling of the orbitals or slight distortion can give a site a gradient or an asymmetry that the structure's symmetry forbids. Where it makes a site's atoms differ, the largest is given.", "The remaining notes are on the crystal's structure and ground state.", "r²SCAN puts the magnetic metals Cr, Fe and Co too low in energy beside many of their compounds, so one that has been made can seem unstable, most of all where that element is among its competing phases.", "r²SCAN can give a metal moments that are too large, or that the real one lacks, and can choose the wrong order."], "caution": "Some of these results are doubtful; see the notes after them.", "values": {"sites": {"W": {"Vzz_1e21_V_per_m2": 5.63, "asymmetry": 0.03}, "Fe1": {"Vzz_1e21_V_per_m2": 4.09, "asymmetry": 0.23}, "Fe2": {"Vzz_1e21_V_per_m2": -2.45, "asymmetry": 0.6}, "Pt1": {"Vzz_1e21_V_per_m2": -1.14, "asymmetry": 0.59, "Vzz_axis": "along its bonds to Fe and W"}, "Pt2": {"Vzz_1e21_V_per_m2": -3.9, "asymmetry": 0.57, "Vzz_axis": "at 28° to its shortest bond (to Fe)"}}}, "structure": {"cell": {"a": 8.717, "b": 3.874, "c": 8.08, "beta": 110.09}, "sites": [["W", "4i", 0.323, 0, 0.7643], ["Fe", "2a", 0, 0, 0], ["Fe", "4i", 0.3369, 0, 0.4466], ["Pt", "4i", 0.0093, 0, 0.3325], ["Pt", "4i", 0.3347, 0, 0.1107]], "relaxed_in": "r²SCAN", "starting_structure": "a calculated one from the Alexandria database"}, "ground_state": {"method": "r²SCAN", "program": "dft", "energy_above_hull_meV_per_atom": 93, "magnetic_order": "ferrimagnetic"}, "notes_on_the_results": {"notes": ["By Löwdin's projections in the DFT code, Pt1's d orbitals hold 8.91 electrons, and dxy + dx²−y² − (dxz + dyz)/2 − dz² is +0.06, with z along the axis of Vzz; Pt2's d orbitals hold 8.90 electrons, and dxy + dx²−y² − (dxz + dyz)/2 − dz² is −0.01, with z along the axis of Vzz. These counts move charge from anions to cations, so they compare only between sites with like neighbours, and to about 0.03 electron. A positive imbalance makes Vzz more positive, but uneven p orbitals, which aren't counted, often outweigh it.", "The gradient at Pt1 and Pt2 is what is left of large parts that cancel.", "At W, Fe1 and Fe2, a coarser mesh of k-points may change the gradient by up to a quarter, or by 0.04 × 10²¹ V/m² where it is small.", "We haven't compared a gradient at W, Pt1 and Pt2 with measurement, so the known error doesn't cover it."]}, "run_times": {"this_property": ["r²SCAN single point with electric field gradients (9 atoms, 3,375 k-points, spin-polarised): 7.7 min on 16 vCPUs (Intel Xeon).", "r²SCAN single point with electric field gradients on a coarser k-mesh as a check (9 atoms, 1,512 k-points, spin-polarised): 67 s on 16 vCPUs (Intel Xeon).", "r²SCAN single point (9 atoms, 675 k-points, spin-polarised): 68 s on 16 vCPUs (AMD EPYC).", "Together these used 2.6 vCPU-hours."]}}